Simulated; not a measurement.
{"formula": "LiCrV(PO4)2F2", "space_group": "P1", "property": "Bader charges", "method": {"name": "r²SCAN+U (U = 1 eV on Cr and 1 eV on V), with Bader's analysis of the density", "program": "our DFT code", "known_error": "In our tests on over 100 crystals, our DFT code's and VASP's mean charges of an element differed by 0.01 e in the median, and by about 0.3 e at most, in perchlorates, where our DFT code's match a calculation with all the electrons."}, "notes": ["Sites are numbered by element in the order of the structure's list, and are given only where an element's atoms differ by 0.05 e or more.", "A Bader charge is not an oxidation state: in a salt it's usually smaller, and in an alloy it also counts how the atoms share the space.", "Our own script averages the atoms' charges, and gives any maximum of the density on a bond between two like atoms of a non-metal or metalloid to those atoms.", "The remaining notes are on the crystal's structure and ground state.", "In our tests on oxides, the gap in r²SCAN with a U missed measured ones by 0.5 eV on average, and was about as often too wide as too narrow.", "r²SCAN+U can choose the wrong magnetic order, or give one to a crystal that really has none."], "structure": {"cell": {"a": 5.075, "b": 5.255, "c": 7.207, "alpha": 109.87, "beta": 106.32, "gamma": 97.27}, "sites": [["Li", "1a", 0, 0, 0], ["Cr", "1a", 0.5714, 0.9316, 0.3222], ["V", "1a", 0.0648, 0.4271, 0.8131], ["P", "1a", 0.4994, 0.5536, 0.575], ["P", "1a", 0.63, 0.3127, 0.0639], ["O", "1a", 0.3073, 0.2223, 0.9442], ["O", "1a", 0.328, 0.5567, 0.7274], ["O", "1a", 0.419, 0.259, 0.41], ["O", "1a", 0.4214, 0.7675, 0.4876], ["O", "1a", 0.7226, 0.0983, 0.1525], ["O", "1a", 0.724, 0.6106, 0.2233], ["O", "1a", 0.7922, 0.2859, 0.905], ["O", "1a", 0.8138, 0.6456, 0.7213], ["F", "1a", 0.2119, 0.7552, 0.081], ["F", "1a", 0.9208, 0.109, 0.5567]], "relaxed_in": "r²SCAN+U (U = 1 eV on Cr and 1 eV on V)", "starting_structure": "a calculated one from the Materials Project"}, "values": {"mean_charges_e": {"Li": 0.92, "Cr": 2.04, "V": 2.33, "P": 3.89, "O": -1.46, "F": -0.72}, "charges_of_unlike_sites_e": {"O1": -1.49, "O2": -1.31, "O3": -1.49, "O4": -1.46, "O5": -1.51, "O6": -1.48, "O7": -1.43, "O8": -1.46, "F1": -0.75, "F2": -0.68}, "mean_basin_volumes_Å3": {"Li": 3.1, "Cr": 7.6, "V": 6.8, "P": 2.8, "O": 15.0, "F": 12.8}}, "ground_state": {"method": "r²SCAN+U", "program": "our DFT code", "energy_above_hull_meV_per_atom": 5, "magnetic_order": "ferromagnetic"}, "run_times": {"this_property": ["Our DFT code, r²SCAN+U single point with Bader charges (15 atoms, 320 k-points, spin-polarised): 64 s on 16 vCPUs (AMD EPYC)."]}}